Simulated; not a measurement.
{"formula": "HgAs", "space_group": "R-3m", "property": "band gap", "method": {"name": "HSE06, without phonons or spin–orbit coupling, but for the values that name the coupling", "program": "dft", "known_error": "In our tests on 27 semiconductors to which it gave under 1 eV, HSE06 missed the measured gap by 0.2 eV on average."}, "notes": ["HSE06's band edges were sought on its k-mesh, at points where the ground state's bands lie at or near their edges, and where its own levels pointed to a narrower gap. So a place that symmetry doesn't fix is usually taken from those bands, and is only rough.", "The change that spin–orbit coupling makes to the gap is from HSE06 made self-consistent with it.", "The gap with the coupling is the one to compare with measurement.", "In our tests on 16 gaps under 4 eV, HSE06 with the coupling was 0.2 eV narrower than measured on average, and it can be 1 eV narrower in an ionic crystal.", "Coordinates of k are in the reciprocal axes of the conventional cell."], "caution": "The crystal's structure or ground state is in some doubt; see the notes after the results.", "structure": {"cell": {"a": 3.531, "c": 29.965}, "sites": [["Hg", "6c", 0, 0, 0.1217], ["As", "6c", 0, 0, 0.3564]], "relaxed_in": "r²SCAN+rVV10", "starting_structure": "a calculated one from the Alexandria database"}, "values": {"band_gap_eV": 0.27, "gap_type": "indirect", "valence_top_at": "zone-boundary point k = (0, 0, 1.5)", "conduction_bottom_at": "near k = (0.47, 0, 0.86)", "least_direct_gap_eV": 0.91, "least_direct_gap_at": "near k = (0.48, 0, 0.51)", "band_gap_with_spin_orbit_eV": 0.16, "least_direct_gap_with_spin_orbit_eV": 0.85}, "ground_state": {"method": "r²SCAN+rVV10", "program": "dft", "energy_above_hull_meV_per_atom": 39, "band_gap_eV": 0.18, "band_gap_with_spin_orbit_eV": 0.07, "magnetic_order": "none"}, "notes_on_the_results": {"notes": ["The remaining notes are on the crystal's structure and ground state.", "The crystal's relaxation began in space group C2/m with 4 atoms in the primitive cell, and ended within 0.03 Å of the higher symmetry of space group R-3m.", "Started from a learned potential's guess instead, DFT relaxes the crystal into another form, with space group R-3m and 26.46 Å³ per atom, which is 10 meV per atom lower.", "Another structure of this formula, one from Alexandria in space group P-3m1, lies 6 meV per atom below the crystal."]}, "run_times": {"this_property": ["HSE06 single point with band energies, 5 runs (4 atoms): from 7 s (50 k-points, bands at 2 k-points) to 43 s (192 k-points, bands at 14 k-points) on 16 vCPUs (Intel Xeon), summing to 2.5 min.", "HSE06+SOC single point with band energies (4 atoms, 50 k-points, bands at 2 k-points): 78 s on 16 vCPUs (Intel Xeon).", "Together these used 61 vCPU-minutes."]}}